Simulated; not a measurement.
{"formula": "Na4ScIn3S8", "space_group": "R-3m", "property": "orbital make-up of the electronic states", "method": {"name": "r²SCAN, with Löwdin's projections of the states", "program": "our DFT code", "known_error": "In our tests on 61 crystals, our DFT code and VASP agreed within 0.05 eV on a centre and 1 point on a share nine times in ten, but another choice of orbitals often changes a share by 10 to 60% of itself, and typically moves a centre by 0.1 eV, or by 0.3 for an early metal's d and 0.7 for a metal's p."}, "notes": ["Our DFT code projects the states on free atoms' orbitals, made orthogonal by Löwdin's method, and our own script averages over energy, so counts and shares are approximate.", "A shell's centre is the mean energy of the middle 80% of its filled states, over all its element's atoms, and its marks are the means around their 10% and 90% points. Its count includes its share of the bonds, so a formally empty shell has one too.", "Energies are from the valence-band top, and states are counted down to −17 eV. A shell may have gaps between its marks, so its centre is a mean and needn't be a level. Weight in a distant band can pull a mark far out, and the centre too.", "The shares of the highest filled and the lowest empty state are means over any states that are degenerate with them. Those within 0.3 eV can differ, since a flatter band nearby can outweigh that state.", "The rest of the states lies in shells that aren't named, such as most elements' outer s, or in no orbital, as between the atoms. Most metals' empty p shells aren't projected on, so their neighbours' counts and shares take in part of that weight.", "The d shell of Sc is wide enough to take in part of the neighbours' states, so its weight in the filled states can be too high.", "These states are calculated without spin–orbit coupling, which would split In 5p.", "The remaining notes are on the crystal's structure and ground state.", "The gap in r²SCAN is typically 20 to 30% too narrow, by our tests."], "values": {"filled_shells": {"Sc 3d": {"electrons_per_atom": 1.5, "centre_eV": null, "lower_mark_eV": null, "upper_mark_eV": -0.9}, "In 5s": {"electrons_per_atom": 0.9, "centre_eV": -5.54, "lower_mark_eV": -12.2, "upper_mark_eV": -3.9}, "In 5p": {"electrons_per_atom": 1.6, "centre_eV": null, "lower_mark_eV": null, "upper_mark_eV": -1.5}, "S 3p": {"electrons_per_atom": 4.9, "centre_eV": -1.6, "lower_mark_eV": -3.9, "upper_mark_eV": -0.3}}, "shares_within_0.3_eV_of_the_valence_band_top_percent": {"S 3p": 97, "In 5p": 1, "Sc 3d": 1, "the rest": 2}, "shares_within_0.3_eV_of_the_conduction_band_bottom_percent": {"In 5s": 41, "Sc 3d": 26, "S 3p": 19, "the rest": 14}, "shares_of_the_highest_filled_state_percent": {"S 3p": 98, "the rest": 2}, "shares_of_the_lowest_empty_state_percent": {"In 5s": 44, "Sc 3d": 19, "S 3p": 18, "the rest": 18}}, "structure": {"cell": {"a": 7.618, "c": 19.878}, "sites": [["Na", "3a", 0, 0, 0], ["Na", "9e", 0.5, 0, 0], ["Sc", "3b", 0, 0, 0.5], ["In", "9d", 0.5, 0, 0.5], ["S", "6c", 0, 0, 0.2392], ["S", "18h", 0.1648, 0.8352, 0.5735]], "relaxed_in": "r²SCAN", "starting_structure": "a calculated one from the Alexandria database"}, "ground_state": {"method": "r²SCAN", "program": "our DFT code", "energy_above_hull_meV_per_atom": 14, "magnetic_order": "none"}, "notes_on_the_results": {"notes": ["Part of Sc 3d lies far down, among the s bands, which pull its lower mark down to −9.0 eV, and can pull its centre too, which comes out at −2.30 eV, so neither is given as a value.", "Part of In 5p lies far down, among the s bands, which pull its lower mark down to −12.0 eV, and can pull its centre too, which comes out at −5.68 eV, so neither is given as a value."]}, "run_times": {"this_property": ["Our DFT code, r²SCAN single point with density of states (16 atoms, 4×4×4 k-mesh, 9×9×9 k-mesh for the density of states): 23 s on 16 vCPUs (Intel Xeon)."]}}